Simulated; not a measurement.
{"material": "rutile TiO₂ with 2 In for Ti and 2 F for O in 8 formula units, in the lowest arrangement found, stress-free", "wanted": "its energy against competing phases", "series": ["rutile TiO₂ with 2 M for Ti and 2 F for O in 8 formula units, in the lowest arrangement found, stress-free: M changes", "rutile TiO₂ with 2 In for Ti in 8 formula units, made neutral, in the lowest arrangement found, stress-free: what makes it neutral changes", "rutile TiO₂ with n times 1 In for Ti and 1 F for O, in the lowest arrangement found, stress-free: the share changes"], "method": "Plane-wave PAW DFT in VASP 6.6.1 (a patched build, r10), at 0 K and without spin, in a neutral periodic cell, Ti₆In₂O₁₄F₂. It has a cutoff of 600 eV, mostly the GW potentials, a correction for Pulay stress, and 16 k-points, moved a quarter of a step off Γ. The learned potential PET-MAD relaxed all 96 distinct arrangements of the added and missing atoms. It then searched for distortions from 222 shaken starts, and PBEsol relaxed its lowest 6 minima and went on from the lowest. The arrangements had two searches, of which the second and longer favoured symmetric ones, and replaced the first only if PBEsol put it 3 meV per formula unit lower. As the cell repeats, its added In atoms form endless sheets of sites under 4.7 Å apart. Each functional relaxed the atoms and the lattice itself, and went on downhill wherever a vibration at Γ was unstable, alone or with a strain, whose stiffness was taken from the learned potential. So only distortions with this cell's period were tried. Each other phase has its own search and relaxations, in a cell and on a k-mesh of its own. The α-PbO₂-type cell had no test of its vibrations in DFT. HSE06's energies are for the r²SCAN+rVV10 structures, as PBEsol's on a fine k-mesh plus the hybrid's change from it on a coarse one.", "definitions": "A formula unit is that of the undoped host, TiO₂, with its share of any added or missing atoms. Energies have no zero-point or thermal part, and no surfaces. A cell's framework is the bonds of the cations on Ti's sites, up to 1.3 times each one's mean length. The cell counts as its phase while it keeps most of the ideal framework's bonds, gains few others, and keeps roughly its shape, so it may be tilted, distorted, or rebuilt around a dopant. Coordinations are Hoppe's effective ones.", "known_errors": ["Against measurements, where the first method is judged by marks that were set beforehand.", "The enthalpy from undoped rutile to anatase, brookite and α-PbO₂-type TiO₂, in r²SCAN+rVV10, PBEsol, the LDA and HSE06: 3 changes are off by 169%, 287%, 240% and 305% of their mean size (mark 50%); the sign is right in 0, 0, 0 and 0 of 3 (mark 100%). That misses.", "Every method here puts undoped anatase, brookite and α-PbO₂-type TiO₂ below rutile, though all three are measured to lie above it.", "In four cases, finer k-meshes moved these energies by up to 1.5 meV per formula unit (6% of that difference), and HSE06's by up to 4 meV (1% of that one).", "A doped cell is one arrangement, and not an average over them. So the arrangement, and the cell's shape, can decide the sign of a change, and of a trend with the share.", "The learned potential slightly favours polar forms. Of the first 135 cells that were searched again from another seed, two ended lower, by 1 and 4 meV per formula unit. "], "the anatase phase's energy over the rutile one's, in meV per formula unit": {"r²SCAN+rVV10": 64.7, "PBEsol": -3.8, "LDA": 23.0, "HSE06": -34.8, "methods_agree_on_the_sign": "no"}, "the α-PbO₂-type phase's energy over the rutile one's, in meV per formula unit": {"r²SCAN+rVV10": -38.0, "PBEsol": -29.0, "LDA": -40.2, "HSE06": -19.0, "methods_agree_on_the_sign": "yes"}, "changes": {"from": "rutile TiO₂, stress-free", "the anatase phase's energy over the rutile one's, in meV per formula unit": {"r²SCAN+rVV10": 69.0, "PBEsol": 59.0, "LDA": 57.6, "HSE06": 56.5, "methods_agree_on_the_sign": "yes"}, "the α-PbO₂-type phase's energy over the rutile one's, in meV per formula unit": {"r²SCAN+rVV10": -11.4, "PBEsol": -6.6, "LDA": -11.7, "HSE06": -12.8, "methods_agree_on_the_sign": "yes"}}, "each_phase_in_r²SCAN+rVV10": {"rutile": {"space_group": "Amm2", "a_b_c_A": [4.68, 4.68, 3.061], "volume_per_formula_unit_A3": 33.46, "mean_bond_A_and_coordination": {"Ti": [1.931, 5.5], "In": [2.144, 6.0]}, "framework's_bonds": {"ideal": 48, "lost": 0, "new": 0}, "largest_shift_from_an_ideal_site_A": 0.28, "HSE06_gap_eV": 3.83}, "anatase": {"space_group": "P-42_1m", "a_b_c_A": [3.808, 3.808, 10.199], "volume_per_formula_unit_A3": 36.98, "mean_bond_A_and_coordination": {"Ti": [1.939, 5.9], "In": [2.104, 4.8]}, "framework's_bonds": {"ideal": 48, "lost": 2, "new": 0}, "largest_shift_from_an_ideal_site_A": 0.52, "HSE06_gap_eV": 3.68}, "α-PbO₂-type": {"space_group": "P-1", "a_b_c_A": [4.632, 5.614, 5.033], "volume_per_formula_unit_A3": 32.71, "mean_bond_A_and_coordination": {"Ti": [1.924, 5.2], "In": [2.145, 5.8]}, "framework's_bonds": {"ideal": 48, "lost": 0, "new": 0}, "largest_shift_from_an_ideal_site_A": 0.27, "HSE06_gap_eV": 4.61}}, "run_times": ["a search with the learned potential PET-MAD, 3 runs (24 atoms): 135 to 184 s each on 16 vCPUs (AMD EPYC).", "a search with the learned potential PET-MAD, 3 runs (24 atoms): 123 to 416 s each on 32 vCPUs (AMD EPYC, Intel Xeon).", "PBEsol relaxation in VASP, 17 runs (24 atoms): 75 to 423 s each on 16 vCPUs (AMD EPYC, Intel Xeon).", "PBEsol forces on displaced atoms in VASP, 4 runs (24 atoms): 774 to 1,738 s each on 16 vCPUs (AMD EPYC).", "r²SCAN+rVV10 relaxation in VASP, 4 runs (24 atoms): 513 to 1,601 s each on 16 vCPUs (AMD EPYC).", "PBEsol permittivity and Born charges by perturbation theory in VASP, 3 runs (24 atoms): 1,127 to 1,472 s each on 16 vCPUs (AMD EPYC).", "r²SCAN+rVV10 forces on displaced atoms in VASP, 5 runs (24 atoms): 787 to 1,445 s each on 16 vCPUs (AMD EPYC, Intel Xeon).", "r²SCAN+rVV10 relaxation under constant forces in VASP, 2 runs (24 atoms): 1,116 to 1,145 s each on 16 vCPUs (AMD EPYC, Intel Xeon).", "r²SCAN+rVV10 levels on a fine mesh in VASP (24 atoms): 731 s on 16 vCPUs (AMD EPYC).", "PBEsol relaxation under constant forces in VASP, 2 runs (24 atoms): 376 to 378 s each on 16 vCPUs (AMD EPYC).", "PBEsol levels on a fine mesh in VASP, 4 runs (24 atoms): 244 to 406 s each on 16 vCPUs (AMD EPYC, Intel Xeon).", "LDA relaxation in VASP, 3 runs (24 atoms): 82 to 500 s each on 16 vCPUs (AMD EPYC, Intel Xeon).", "LDA forces on displaced atoms in VASP, 4 runs (24 atoms): 101 to 1,265 s each on 16 vCPUs (AMD EPYC, Intel Xeon).", "LDA permittivity and Born charges by perturbation theory in VASP (24 atoms): 1,757 s on 16 vCPUs (Intel Xeon).", "LDA relaxation under constant forces in VASP, 2 runs (24 atoms): 216 to 390 s each on 16 vCPUs (AMD EPYC).", "LDA levels on a fine mesh in VASP (24 atoms): 444 s on 16 vCPUs (Intel Xeon).", "HSE06 single point in VASP, 3 runs (24 atoms): 686 to 1,157 s each on 32 vCPUs (AMD EPYC, Intel Xeon).", "dielectric-dependent hybrid single point in VASP (24 atoms): 534 s on 32 vCPUs (AMD EPYC)."]}